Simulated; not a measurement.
{"defect": "a vacancy of Ge", "place": "2.0 Å into the Ge from interface 1, Ge(001) under SiO₂", "stack": "SiO₂ on Ge(001)", "series": ["the Ge vacancy in a stack of SiO₂ on Ge(001), by its depth at interface 1, Ge(001) under SiO₂"], "model": "The clean cell has 201 atoms and is 11.4 × 11.4 Å in the plane. It repeats 17 Å of Ge and 12 Å of amorphous SiO₂, with no vacuum. In the plane the Ge has r²SCAN's lattice constant (a = 5.677 Å). The film is one small, fully bonded network of about 2.2 g/cm³, which stands in for the glass. The channel's atoms with one, two and three bonds to O number 2, 5 and 0 at interface 1, and 2, 6 and 0 at interface 2. The cell is one of 48 networks that were annealed by switching bonds under a model of springs, with four H atoms on chosen sorts of site. The learned potential PET-MAD relaxed the lowest, and r²SCAN chose among eight for a low energy, a clean gap, a small field in the channel and a usual density. The cell was aged until 47 anneals and pushes with PET-MAD proposed nothing that r²SCAN put 0.01 eV lower. r²SCAN then relaxed its atoms and its period. A real interface has many local structures, and this is only one.", "method": "Plane-wave PAW DFT in our DFT code, with waves that fade out about a cutoff of 510 eV and end at 561, the one k-point (¼, ¼, ¼) and 0.01 eV of Gaussian smearing. The meta-GGA r²SCAN and the screened hybrid HSE06 each relaxed all the atoms, at a fixed lattice. The learned potential PET-MAD, which knows no charge, relaxed 68 starts near this site and proposed 27 forms. Rough neutral single points, and then the relaxed states' orbitals, suggested which charges could be stable with the Fermi level between about -0.2 and 1.2 eV on HSE06's scale below. No charge past ±4 was tried, nor past ±2 in a cell that differs from the clean one only by an O atom or an added H. r²SCAN relaxed the likeliest forms, and some that were built by rule, with the charge +2, +1, 0, −1, −2, −3 or −4. In each charge that it held, it also relaxed any new form among the lowest two that another learned potential found from those forms and 32 or more distortions. That search had two rounds, whose starts and forms are counted together, repeats included. The second had more and other distortions, and handed up to twice as many forms to r²SCAN. HSE06 relaxed the lowest of them and further starts, with the charge 0, −1, −2, −3 or −4. Each charge's lowest state was then solved again, in every functional, with a free spin and a search for lower electronic states. A charge counts only if it stays at the defect. Its periodic images are removed by this study's own solution of Komsa and Pasquarello's model, with a Gaussian charge and a fitted dipole between layers of calculated permittivity, lined up at the far atoms. As a check, HSE06 relaxed each state again in a cell of twice the area, without that search. A layer's band edges are calculated apart, in the same functional on a k-mesh, and lined up by the potential at its inner atoms. They are the bulk material's, and lack a thin layer's confinement, though a monolayer's are those of the lone sheet. A crystal's have r²SCAN's shift from spin–orbit coupling, which nothing else has, and a glass's lie in the tails of its bands. No energy has vibrations or temperature.", "known_errors": "Against 10 measured levels of dangling bonds at Si and SiC under SiO₂, HSE06 was 0.58 eV off on average (28% of the gap). That failed our check, as it did no better between like cases than predicting no change. On Si its +1/0 levels were on average 0.31 eV too low (28%), and its 0/−1 levels 0.13 eV too high (12%). On SiC those of a C adatom over a second-layer C, which may not be the measured centre, were 2.01 eV too high (62%). Against 46 measured levels of main-group defects in bulk crystals, placed in the middle of such stacks' channels, HSE06 gave a value for 43, and was 0.13 eV off on average (7% of the gap). That missed our marks, but beat predicting no change between like cases. Against 24 measured levels of transition metals placed likewise, HSE06 was 0.18 eV off on average (13% of the gap). That passed our check. Against 9 measured levels in insulators, which are less surely assigned, HSE06 gave a value for 7, and was 0.54 eV off on average (8% of the insulator's calculated gap), mostly too low. That missed our marks, but beat predicting no change between like cases. Against 36 measured valence offsets at insulators, HSE06 was 0.73 eV off on average (36% of their size), mostly too low. That missed our marks, but beat predicting no change between like cases. HSE06's isotropic hyperfine couplings were a median of 22% from 9 measured ones. That missed our marks, but beat predicting no change between like cases. A 4×4 k-mesh moved r²SCAN's formation energies of seven defects by up to 0.03 eV (about 1%) in a stack on Si that is 12 Å wide, and a Si vacancy's by 0.18 eV (about 5%) in one of 11 Å. The search for forms had one round unless the method says two, and it can miss a lower one, above all in a glass. After one round, a harder search put some charge over 0.1 eV lower in r²SCAN in 18 of 70 random defects, by 0.55 eV on average (19% of those formation energies) and up to 1.3. After two, a third round did so in 8 of 50 others, by 0.47 eV on average (23% of those formation energies) and up to 1.0. A state with fewer than two unpaired electrons had our DFT code's light search for lower electronic states, and its standard one lowered none of 180 such states. In 139 defects, VASP's r²SCAN levels on the same structures differed by 0.02 eV on average (0.8% of the first layer's HSE06 gap).", "notes": ["In charge −4 the atoms ended in different forms in HSE06 and r²SCAN, so part of their difference is one of structure.", "A cell of twice the area moves HSE06's energy of charge 0 by +0.21 eV, −1 by +0.25 eV, −2 by +0.39 eV, −3 by +0.20 eV and −4 by +0.29 eV, so the values aren't converged to better than that.", "At a level outside the gap of Ge, one of the two charges would in time give its carrier to those bands. It stays at the defect here, since this thin cell's gap is wider or its own atoms hold it."], "conventions": "Edges, levels and orbitals count from each functional's own valence edge of Ge, where that layer comes nearest to the defect. A formation energy has the Fermi level there, and exchanges atoms with Ge. A solid element has its r²SCAN structure, a dense k-mesh, and no spin unless it's Cr, Mn, Fe, Co or Ni. Atoms keep their numbers in the clean stack. The near atoms' places count from the defect's centre, with z across the layers. Each is at its periodic image nearest that, so a bond may cross the cell's edge. An IAO charge is an atom's charge in our DFT code's intrinsic atomic orbitals. A distortion includes any shift of whole layers against each other, which so small a cell can exaggerate.", "the_site_in_the_clean_stack_in_HSE06": {"atoms": [{"atom": "Ge82", "bonds_angstrom": ["Ge 2.430", "Ge 2.443", "Ge 2.446", "Ge 2.472"], "bond_angles_degrees": [100.4, 109.7, 109.9, 110.2, 110.5, 115.7], "iao_charge": -0.1}], "distances_between_its_neighbours_angstrom": [3.77, 4.0, 4.0, 4.02, 4.04, 4.13]}, "band_edges_eV": {"HSE06": {"Ge": {"valence": 0.0, "conduction": 0.67}, "amorphous SiO₂": {"valence": -3.39, "conduction": 4.08}}, "HISS": {"Ge": {"valence": 0.0, "conduction": 0.93}, "amorphous SiO₂": {"valence": -3.92, "conduction": 4.62}}, "TASK": {"Ge": {"valence": 0.0, "conduction": 0.73}, "amorphous SiO₂": {"valence": -3.02, "conduction": 5.47}}, "r²SCAN": {"Ge": {"valence": 0.0, "conduction": 0.26}, "amorphous SiO₂": {"valence": -2.72, "conduction": 3.64}}, "G₀W₀ from HSE06, in the bulk crystal, on HSE06's scale, with no like correction to the defect's levels": {"known_error": "G₀W₀'s edges aren't shown to be better than the hybrids'.", "Ge": {"valence": -0.51, "conduction": 0.27}}}, "lowest held charges as the Fermi level rises through the gap of Ge": {"HSE06": ["0", "−2"], "HISS": ["0", "−1", "−2"], "TASK": ["−1", "−2"], "r²SCAN": ["−2"]}, "charge_transition_levels": [{"charges": "0/−1", "eV": {"HSE06": 0.15, "HISS": 0.32, "TASK": -0.1, "r²SCAN": -0.06}, "against Ge": {"in the gap": ["HSE06", "HISS"], "under the valence edge": ["TASK", "r²SCAN"]}, "in_HSE06": {"both_charges_can_be_the_lowest": false, "from the edges of Ge, eV": {"over_valence": 0.15, "under_conduction": 0.52}, "from the edges of amorphous SiO₂, eV": {"over_valence": 3.53, "under_conduction": 3.94}, "at the fixed atoms of charge 0": {"relaxation_energy_eV": 0.28}, "eV in a cell of twice the area": 0.19}}, {"charges": "0/−2", "eV": {"HSE06": 0.12, "HISS": 0.35, "r²SCAN": -0.06}, "against Ge": {"in the gap": ["HSE06", "HISS", "TASK"], "under the valence edge": ["r²SCAN"]}, "in_HSE06": {"both_charges_can_be_the_lowest": true, "mass_weighted_distortion_angstrom_root_u": 13.2, "from the edges of Ge, eV": {"over_valence": 0.12, "under_conduction": 0.54}, "from the edges of amorphous SiO₂, eV": {"over_valence": 3.51, "under_conduction": 3.96}, "eV in a cell of twice the area": 0.21}}, {"charges": "−1/−2", "eV": {"HSE06": 0.1, "HISS": 0.39, "TASK": 0.15, "r²SCAN": -0.06}, "against Ge": {"in the gap": ["HSE06", "HISS", "TASK"], "under the valence edge": ["r²SCAN"]}, "in_HSE06": {"both_charges_can_be_the_lowest": false, "mass_weighted_distortion_angstrom_root_u": 4.0, "from the edges of Ge, eV": {"over_valence": 0.1, "under_conduction": 0.57}, "from the edges of amorphous SiO₂, eV": {"over_valence": 3.49, "under_conduction": 3.99}, "at the fixed atoms of charge −1": {"relaxation_energy_eV": 0.32}, "at the fixed atoms of charge −2": {"relaxation_energy_eV": 0.11}, "eV in a cell of twice the area": 0.24}}, {"charges": "−2/−3", "eV": {"HSE06": 1.04, "HISS": 1.24, "TASK": 1.02, "r²SCAN": 0.79}, "against Ge": {"over the conduction edge": ["HSE06", "HISS", "TASK", "r²SCAN"]}, "in_HSE06": {"both_charges_can_be_the_lowest": true, "mass_weighted_distortion_angstrom_root_u": 2.4, "from the edges of Ge, eV": {"over_valence": 1.04, "under_conduction": -0.38}, "from the edges of amorphous SiO₂, eV": {"over_valence": 4.43, "under_conduction": 3.04}, "at the fixed atoms of charge −2": {"relaxation_energy_eV": 0.1}, "at the fixed atoms of charge −3": {"relaxation_energy_eV": 0.09}, "eV in a cell of twice the area": 0.85}}, {"charges": "−3/−4", "eV": {"HSE06": 1.16, "HISS": 1.55, "TASK": 1.2, "r²SCAN": 1.66}, "against Ge": {"over the conduction edge": ["HSE06", "HISS", "TASK", "r²SCAN"]}, "in_HSE06": {"both_charges_can_be_the_lowest": true, "from the edges of Ge, eV": {"over_valence": 1.16, "under_conduction": -0.49}, "from the edges of amorphous SiO₂, eV": {"over_valence": 4.55, "under_conduction": 2.92}, "eV in a cell of twice the area": 1.25}}], "U = E(q+1) + E(q−1) − 2E(q), in eV, by q": {"−1": {"HSE06": -0.05, "HISS": 0.07, "TASK": 0.26, "r²SCAN": -0.01}, "−2": {"HSE06": 0.94, "HISS": 0.86, "TASK": 0.86, "r²SCAN": 0.85}, "−3": {"HSE06": 0.12, "HISS": 0.31, "TASK": 0.19, "r²SCAN": 0.87}}, "charge_states": [{"charge": "0", "formation_energy_eV": {"HSE06": 2.62, "HISS": 3.22, "r²SCAN": 2.4}, "in_HSE06": {"net_spin_moment_mu_B": 0, "atoms": [{"atom": "Ge90", "bonds_angstrom": {"O152": 1.753, "O176": 1.806, "Ge81": 2.533}, "bond_angles_degrees": [98.5, 103.6, 107.3], "iao_charge": 0.91, "iao_charge_in_the_clean_stack": 0.92}, {"atom": "Ge93", "bonds_angstrom": {"O147": 1.788, "O195": 1.795, "Ge87": 2.562}, "bond_angles_degrees": [98.3, 109.0, 114.8], "iao_charge": 0.89, "iao_charge_in_the_clean_stack": 0.94}, {"atom": "Ge74", "bonds_angstrom": {"Ge83": 2.469, "Ge68": 2.515, "Ge65": 2.645}, "bond_angles_degrees": [95.6, 102.7, 106.9], "iao_charge": -0.05, "iao_charge_in_the_clean_stack": 0.0}, {"atom": "Ge77", "bonds_angstrom": {"Ge85": 2.447, "Ge66": 2.485, "Ge69": 2.536}, "bond_angles_degrees": [95.9, 100.2, 102.4], "iao_charge": -0.13, "iao_charge_in_the_clean_stack": 0.0}], "distances_across_the_defect_angstrom": {"Ge93–Ge74": 2.92, "Ge90–Ge77": 3.07, "Ge74–Ge77": 3.61, "Ge93–Ge77": 3.7, "Ge90–Ge93": 3.73, "Ge90–Ge74": 3.82}, "largest_move_of_a_host_atom_angstrom": {"within 5 Å": 1.13, "beyond": 0.77}, "localised_orbitals": [{"eV": 0.42, "spin": "both", "filling": 0.0, "share_on_the_near_atoms": 0.63, "largest_shares": {"Ge74": 0.11, "Ge90": 0.1, "Ge93": 0.07, "Ge81": 0.06}}, {"eV": 0.62, "spin": "both", "filling": 0.0, "share_on_the_near_atoms": 0.58, "largest_shares": {"Ge90": 0.11, "Ge93": 0.08, "Ge81": 0.07, "Ge74": 0.06}}], "included_correction_for_periodic_images_eV": 0.0, "near_atoms_angstrom": {"Ge74": [-1.11, -1.43, -0.9], "Ge77": [1.2, 1.33, -1.14], "Ge93": [0.88, -1.49, 1.23], "Ge90": [-0.84, 1.81, 1.1], "O147": [1.38, -0.01, 2.08], "O176": [-1.59, 1.16, 2.61], "O152": [0.15, 3.06, 1.82], "O195": [0.35, -2.45, 2.65], "Ge65": [-2.58, 0.0, -2.58], "Ge69": [2.76, 0.07, -2.69], "Ge68": [0.05, -2.78, -2.68], "Ge87": [2.78, -2.75, 0.05], "Ge66": [0.1, 2.85, -2.77], "Ge85": [2.92, 2.76, -0.15], "Ge83": [-2.79, -2.91, 0.15], "Ge81": [-2.77, 2.97, -0.06], "Si115": [2.37, 0.53, 3.28]}}, "change of HSE06's formation energy in a cell of twice the area, eV": 0.21, "higher_forms_without_the_electronic_search": {"r²SCAN": [{"eV_higher": 0.56, "net_spin_moment_mu_B": 0, "new_bonds_angstrom": {"Ge74–Ge93": 2.81, "Ge81–O152": 1.84, "Ge90–Ge95": 2.61, "Ge90–O147": 2.01}, "broken_bonds_angstrom": {"Ge81–Ge90": 3.22, "Ge95–O152": 3.62}}]}}, {"charge": "−1", "formation_energy_eV": {"HSE06": 2.76, "HISS": 3.54, "r²SCAN": 2.34}, "in_HSE06": {"net_spin_moment_mu_B": 1, "atoms": [{"atom": "Ge90", "bonds_angstrom": {"O152": 1.78, "O176": 1.805, "Ge81": 2.67}, "bond_angles_degrees": [96.5, 98.1, 100.6], "iao_charge": 0.81, "iao_charge_in_the_clean_stack": 0.92}, {"atom": "Ge93", "bonds_angstrom": {"O147": 1.793, "O195": 1.818, "Ge87": 2.799}, "bond_angles_degrees": [92.5, 101.6, 103.9], "iao_charge": 0.78, "iao_charge_in_the_clean_stack": 0.94}, {"atom": "Ge74", "bonds_angstrom": {"Ge68": 2.468, "Ge65": 2.485, "Ge83": 2.508}, "bond_angles_degrees": [107.3, 107.3, 108.0], "iao_charge": -0.01, "iao_charge_in_the_clean_stack": 0.0}, {"atom": "Ge77", "bonds_angstrom": {"Ge69": 2.483, "Ge66": 2.497, "Ge85": 2.511}, "bond_angles_degrees": [95.8, 98.8, 100.2], "iao_charge": -0.18, "iao_charge_in_the_clean_stack": 0.0}], "distances_across_the_defect_angstrom": {"Ge90–Ge93": 2.99, "Ge90–Ge77": 3.21, "Ge74–Ge77": 3.54, "Ge93–Ge77": 3.58, "Ge93–Ge74": 3.62, "Ge90–Ge74": 3.8}, "largest_move_of_a_host_atom_angstrom": {"within 5 Å": 0.6, "beyond": 0.13}, "hirshfeld_spins": {"Ge74": 0.42}, "hyperfine_couplings_MHz": [{"atom": "Ge74", "isotope": "Ge-73", "isotropic": -155.3, "principal_values": [-197.3, -134.4, -134.1]}, {"atom": "Ge77", "isotope": "Ge-73", "isotropic": -28.2, "principal_values": [-29.5, -28.9, -26.3]}, {"atom": "Ge75", "isotope": "Ge-73", "isotropic": -20.9, "principal_values": [-25.6, -18.9, -18.3]}, {"atom": "Ge90", "isotope": "Ge-73", "isotropic": -17.5, "principal_values": [-18.7, -17.1, -16.8]}], "localised_orbitals": [{"eV": -0.5, "spin": "up", "filling": 1.0, "share_on_the_near_atoms": 0.53, "largest_shares": {"Ge77": 0.1, "Ge74": 0.1, "Ge93": 0.06, "Ge69": 0.04}}, {"eV": -0.43, "spin": "down", "filling": 1.0, "share_on_the_near_atoms": 0.48, "largest_shares": {"Ge77": 0.18, "Ge66": 0.05, "Ge93": 0.05, "Ge69": 0.05}}, {"eV": -0.37, "spin": "up", "filling": 1.0, "share_on_the_near_atoms": 0.4, "largest_shares": {"Ge74": 0.12, "Ge77": 0.08, "Ge85": 0.03, "Ge83": 0.03}}, {"eV": 0.47, "spin": "down", "filling": 0.0, "share_on_the_near_atoms": 0.61, "largest_shares": {"Ge74": 0.31, "Ge68": 0.05, "Ge65": 0.05, "Ge83": 0.05}}, {"eV": 0.88, "spin": "up", "filling": 0.0, "share_on_the_near_atoms": 0.6, "largest_shares": {"Ge90": 0.14, "Ge81": 0.12, "Ge87": 0.1, "Ge93": 0.1}}, {"eV": 0.91, "spin": "down", "filling": 0.0, "share_on_the_near_atoms": 0.6, "largest_shares": {"Ge90": 0.14, "Ge81": 0.12, "Ge87": 0.1, "Ge93": 0.1}}], "included_correction_for_periodic_images_eV": 0.03, "near_atoms_angstrom": {"Ge90": [-0.85, 1.38, 1.23], "Ge77": [1.16, 1.13, -1.26], "Ge93": [0.84, -1.07, 1.55], "Ge74": [-1.33, -1.39, -1.32], "O147": [2.17, -0.18, 2.36], "O152": [0.12, 2.77, 1.78], "O176": [-1.68, 1.02, 2.8], "O195": [0.25, -2.15, 2.89], "Ge87": [2.62, -2.69, 0.12], "Ge85": [2.82, 2.67, -0.17], "Ge81": [-2.74, 2.8, -0.01], "Ge65": [-2.79, -0.01, -2.78], "Ge69": [2.78, 0.05, -2.79], "Ge66": [0.09, 2.76, -2.82], "Ge68": [0.01, -2.84, -2.8], "Ge83": [-2.8, -2.88, 0.05], "Si115": [2.82, 0.69, 3.55]}}, "change of HSE06's formation energy in a cell of twice the area, eV": 0.25, "higher_forms_without_the_electronic_search": {"r²SCAN": [{"eV_higher": 0.54, "net_spin_moment_mu_B": 1, "new_bonds_angstrom": {"Ge77–Ge90": 2.55, "Ge90–Ge93": 2.54, "Ge93–O176": 1.81}, "broken_bonds_angstrom": {"Ge87–Ge93": 4.16, "Ge90–O176": 2.97}}, {"eV_higher": 0.8, "net_spin_moment_mu_B": 1, "new_bonds_angstrom": {"Ge74–Ge90": 2.67, "Ge81–O152": 1.81, "Ge90–Ge93": 2.61}, "broken_bonds_angstrom": {"Ge81–Ge90": 3.39, "Ge95–O152": 3.32}}]}}, {"charge": "−2", "formation_energy_eV": {"HSE06": 2.86, "HISS": 3.92, "r²SCAN": 2.28}, "in_HSE06": {"net_spin_moment_mu_B": 0, "atoms": [{"atom": "Ge90", "bonds_angstrom": {"O152": 1.787, "O176": 1.819, "Ge81": 2.704}, "bond_angles_degrees": [95.4, 96.8, 98.1], "iao_charge": 0.79, "iao_charge_in_the_clean_stack": 0.92}, {"atom": "Ge93", "bonds_angstrom": {"O147": 1.804, "O195": 1.83, "Ge87": 2.802}, "bond_angles_degrees": [91.6, 100.3, 103.1], "iao_charge": 0.78, "iao_charge_in_the_clean_stack": 0.94}, {"atom": "Ge74", "bonds_angstrom": {"Ge68": 2.508, "Ge65": 2.526, "Ge83": 2.561}, "bond_angles_degrees": [97.5, 98.0, 98.6], "iao_charge": -0.15, "iao_charge_in_the_clean_stack": 0.0}, {"atom": "Ge77", "bonds_angstrom": {"Ge69": 2.488, "Ge66": 2.505, "Ge85": 2.515}, "bond_angles_degrees": [96.4, 99.3, 99.7], "iao_charge": -0.16, "iao_charge_in_the_clean_stack": 0.0}], "distances_across_the_defect_angstrom": {"Ge90–Ge93": 2.91, "Ge90–Ge77": 3.13, "Ge74–Ge77": 3.27, "Ge93–Ge74": 3.34, "Ge90–Ge74": 3.5, "Ge93–Ge77": 3.52}, "largest_move_of_a_host_atom_angstrom": {"within 5 Å": 0.61, "beyond": 0.15}, "localised_orbitals": [{"eV": -0.29, "spin": "both", "filling": 1.0, "share_on_the_near_atoms": 0.52, "largest_shares": {"Ge77": 0.12, "Ge74": 0.06, "Ge93": 0.06, "Ge69": 0.05}}, {"eV": -0.12, "spin": "both", "filling": 1.0, "share_on_the_near_atoms": 0.4, "largest_shares": {"Ge74": 0.12, "Ge77": 0.05, "Ge83": 0.04, "Ge68": 0.04}}, {"eV": 1.15, "spin": "both", "filling": 0.0, "share_on_the_near_atoms": 0.58, "largest_shares": {"Ge90": 0.13, "Ge81": 0.12, "Ge87": 0.1, "Ge93": 0.1}}], "included_correction_for_periodic_images_eV": 0.1, "near_atoms_angstrom": {"Ge74": [-1.13, -1.19, -1.12], "Ge90": [-0.77, 1.37, 1.23], "Ge77": [1.16, 1.14, -1.23], "Ge93": [0.87, -1.01, 1.54], "O147": [2.25, -0.22, 2.39], "O152": [0.13, 2.8, 1.81], "O176": [-1.65, 1.03, 2.79], "O195": [0.25, -2.1, 2.87], "Ge87": [2.6, -2.68, 0.11], "Ge65": [-2.75, -0.09, -2.72], "Ge81": [-2.72, 2.77, -0.01], "Ge85": [2.83, 2.69, -0.16], "Ge68": [-0.08, -2.8, -2.74], "Ge69": [2.76, 0.03, -2.78], "Ge66": [0.07, 2.74, -2.81], "Ge83": [-2.75, -2.84, -0.02], "Si115": [2.87, 0.69, 3.55]}}, "change of HSE06's formation energy in a cell of twice the area, eV": 0.39, "higher_forms_without_the_electronic_search": {"r²SCAN": [{"eV_higher": 0.42, "net_spin_moment_mu_B": 0, "new_bonds_angstrom": {"Ge77–Ge90": 2.54, "Ge90–Ge93": 2.54, "Ge93–O176": 1.82}, "broken_bonds_angstrom": {"Ge87–Ge93": 4.25, "Ge90–O176": 3.01}}, {"eV_higher": 1.57, "net_spin_moment_mu_B": 0, "new_bonds_angstrom": {"Ge90–Si126": 2.39, "Ge93–O176": 1.79}, "broken_bonds_angstrom": {"Si126–O176": 3.44}}]}}, {"charge": "−3", "formation_energy_eV": {"HSE06": 3.9, "HISS": 5.17, "r²SCAN": 3.07}, "in_HSE06": {"net_spin_moment_mu_B": 1, "atoms": [{"atom": "Ge90", "bonds_angstrom": {"O152": 1.813, "O176": 1.835, "Ge81": 2.645}, "bond_angles_degrees": [95.3, 95.6, 99.1], "iao_charge": 0.71, "iao_charge_in_the_clean_stack": 0.92}, {"atom": "Ge93", "bonds_angstrom": {"O147": 1.824, "O195": 1.85, "Ge87": 2.792}, "bond_angles_degrees": [90.4, 98.2, 104.1], "iao_charge": 0.72, "iao_charge_in_the_clean_stack": 0.94}, {"atom": "Ge74", "bonds_angstrom": {"Ge68": 2.517, "Ge65": 2.528, "Ge83": 2.568}, "bond_angles_degrees": [96.7, 97.6, 98.4], "iao_charge": -0.12, "iao_charge_in_the_clean_stack": 0.0}, {"atom": "Ge77", "bonds_angstrom": {"Ge69": 2.487, "Ge66": 2.512, "Ge85": 2.519}, "bond_angles_degrees": [96.0, 97.8, 100.0], "iao_charge": -0.14, "iao_charge_in_the_clean_stack": 0.0}], "distances_across_the_defect_angstrom": {"Ge90–Ge93": 3.02, "Ge90–Ge77": 3.16, "Ge74–Ge77": 3.2, "Ge93–Ge74": 3.3, "Ge90–Ge74": 3.5, "Ge93–Ge77": 3.53}, "largest_move_of_a_host_atom_angstrom": {"within 5 Å": 0.6, "beyond": 0.13}, "hirshfeld_spins": {"Ge90": 0.16, "Ge81": 0.14, "Ge87": 0.12, "Ge93": 0.09}, "hyperfine_couplings_MHz": [{"atom": "Ge90", "isotope": "Ge-73", "isotropic": -251.7, "principal_values": [-266.2, -245.6, -243.2]}, {"atom": "Ge93", "isotope": "Ge-73", "isotropic": -222.0, "principal_values": [-228.7, -220.4, -217.0]}, {"atom": "Ge87", "isotope": "Ge-73", "isotropic": -83.4, "principal_values": [-95.6, -77.6, -76.9]}, {"atom": "Ge81", "isotope": "Ge-73", "isotropic": -69.7, "principal_values": [-86.3, -61.8, -60.9]}], "localised_orbitals": [{"eV": -0.04, "spin": "up", "filling": 1.0, "share_on_the_near_atoms": 0.53, "largest_shares": {"Ge77": 0.12, "Ge93": 0.07, "Ge69": 0.05, "Ge66": 0.04}}, {"eV": 0.05, "spin": "down", "filling": 1.0, "share_on_the_near_atoms": 0.55, "largest_shares": {"Ge77": 0.11, "Ge93": 0.09, "Ge69": 0.05, "Ge87": 0.05}}, {"eV": 1.01, "spin": "up", "filling": 1.0, "share_on_the_near_atoms": 0.58, "largest_shares": {"Ge90": 0.13, "Ge81": 0.11, "Ge87": 0.1, "Ge93": 0.09}}, {"eV": 1.61, "spin": "down", "filling": 0.0, "share_on_the_near_atoms": 0.55, "largest_shares": {"Ge90": 0.13, "Ge81": 0.11, "Ge87": 0.09, "Ge93": 0.08}}], "included_correction_for_periodic_images_eV": 0.24, "near_atoms_angstrom": {"Ge74": [-1.12, -1.15, -1.12], "Ge77": [1.15, 1.1, -1.23], "Ge93": [0.83, -1.08, 1.54], "Ge90": [-0.82, 1.43, 1.23], "O147": [2.22, -0.27, 2.4], "O176": [-1.67, 1.04, 2.8], "O152": [0.06, 2.89, 1.86], "O195": [0.25, -2.15, 2.93], "Ge87": [2.62, -2.69, 0.13], "Ge65": [-2.76, -0.07, -2.72], "Ge85": [2.8, 2.68, -0.17], "Ge68": [-0.07, -2.78, -2.72], "Ge66": [0.06, 2.74, -2.79], "Ge81": [-2.75, 2.8, 0.04], "Ge69": [2.77, 0.03, -2.78], "Ge83": [-2.75, -2.81, -0.04], "Si115": [2.84, 0.66, 3.54]}}, "change of HSE06's formation energy in a cell of twice the area, eV": 0.2, "higher_forms_without_the_electronic_search": {"r²SCAN": [{"eV_higher": 2.19, "net_spin_moment_mu_B": 1, "new_bonds_angstrom": {"Ge87–O195": 1.79, "Ge93–Si109": 2.59}, "broken_bonds_angstrom": {"Ge87–Ge93": 3.43, "Si109–O195": 3.33}}]}}, {"charge": "−4", "formation_energy_eV": {"HSE06": 5.06, "HISS": 6.72, "r²SCAN": 4.73}, "in_HSE06": {"net_spin_moment_mu_B": 0, "atoms": [{"atom": "Ge90", "bonds_angstrom": {"O152": 1.833, "O176": 1.854, "Ge81": 2.632}, "bond_angles_degrees": [94.0, 94.7, 98.1], "iao_charge": 0.65, "iao_charge_in_the_clean_stack": 0.92}, {"atom": "Ge93", "bonds_angstrom": {"O147": 1.835, "O195": 1.859, "Ge87": 2.8}, "bond_angles_degrees": [90.3, 96.6, 105.5], "iao_charge": 0.69, "iao_charge_in_the_clean_stack": 0.94}, {"atom": "Ge74", "bonds_angstrom": {"Ge68": 2.513, "Ge65": 2.534, "Ge83": 2.575}, "bond_angles_degrees": [96.6, 97.6, 99.1], "iao_charge": -0.11, "iao_charge_in_the_clean_stack": 0.0}, {"atom": "Ge77", "bonds_angstrom": {"Ge69": 2.5, "Ge66": 2.512, "Ge85": 2.523}, "bond_angles_degrees": [95.2, 96.5, 100.2], "iao_charge": -0.12, "iao_charge_in_the_clean_stack": 0.0}], "distances_across_the_defect_angstrom": {"Ge90–Ge93": 3.08, "Ge90–Ge77": 3.14, "Ge74–Ge77": 3.14, "Ge93–Ge74": 3.23, "Ge90–Ge74": 3.59, "Ge93–Ge77": 3.59}, "largest_move_of_a_host_atom_angstrom": {"within 5 Å": 0.66, "beyond": 0.23}, "hirshfeld_spins": {"Ge90": -0.05, "Ge81": -0.04, "Ge87": -0.03, "Ge93": -0.03}, "localised_orbitals": [{"eV": 0.11, "spin": "down", "filling": 1.0, "share_on_the_near_atoms": 0.5, "largest_shares": {"Ge77": 0.11, "Ge93": 0.08, "Ge87": 0.06, "Ge69": 0.05}}, {"eV": 0.14, "spin": "up", "filling": 1.0, "share_on_the_near_atoms": 0.51, "largest_shares": {"Ge77": 0.11, "Ge93": 0.08, "Ge87": 0.06, "Ge69": 0.05}}, {"eV": 1.17, "spin": "down", "filling": 1.0, "share_on_the_near_atoms": 0.55, "largest_shares": {"Ge90": 0.11, "Ge81": 0.09, "Ge87": 0.09, "Ge93": 0.08}}, {"eV": 1.28, "spin": "up", "filling": 1.0, "share_on_the_near_atoms": 0.36, "largest_shares": {"Ge90": 0.08, "Ge81": 0.06, "Ge87": 0.06, "Ge93": 0.05}}], "included_correction_for_periodic_images_eV": 0.24, "near_atoms_angstrom": {"Ge74": [-1.11, -1.13, -1.14], "Ge77": [1.12, 1.07, -1.23], "Ge93": [0.71, -1.18, 1.53], "Ge90": [-0.74, 1.52, 1.26], "O147": [2.03, -0.22, 2.36], "O176": [-1.61, 1.06, 2.83], "O152": [0.0, 3.05, 1.94], "O195": [0.25, -2.22, 3.0], "Ge87": [2.65, -2.67, 0.15], "Ge85": [2.76, 2.67, -0.17], "Ge65": [-2.76, -0.05, -2.72], "Ge68": [-0.05, -2.76, -2.73], "Ge81": [-2.73, 2.79, 0.08], "Ge66": [0.06, 2.74, -2.78], "Ge83": [-2.74, -2.8, -0.04], "Ge69": [2.79, 0.03, -2.78], "Si115": [2.74, 0.64, 3.5]}}, "change of HSE06's formation energy in a cell of twice the area, eV": 0.29, "higher_forms_without_the_electronic_search": {"HSE06": [{"eV_higher": 0.77, "net_spin_moment_mu_B": 0, "new_bonds_angstrom": {"Ge90–Ge93": 2.73}, "broken_bonds_angstrom": {"Ge87–Ge93": 4.51}}], "r²SCAN": [{"eV_higher": 0.33, "net_spin_moment_mu_B": 0, "new_bonds_angstrom": {"Ge74–Ge87": 2.62, "Ge74–Ge93": 2.52, "Ge74–O195": 1.88, "Ge77–Ge93": 2.51, "Ge90–Ge93": 2.44}, "broken_bonds_angstrom": {"Ge65–Ge74": 5.04, "Ge68–Ge74": 3.61, "Ge74–Ge83": 3.03, "Ge87–Ge93": 3.64, "Ge93–O195": 3.29}}, {"eV_higher": 1.29, "net_spin_moment_mu_B": 0, "new_bonds_angstrom": {"Ge87–O195": 1.78, "Ge93–Si109": 2.59}, "broken_bonds_angstrom": {"Ge87–Ge93": 3.44, "Si109–O195": 3.33}}]}}], "charges_tried_and_not_held": {"r²SCAN": {"+2": "a hole lay in the stack's own filled states, wholly or in part", "+1": "a hole lay in the stack's own filled states, wholly or in part"}}, "agreement_of_the_functionals": {"formation_energies_of_one_sign": "5 of 5"}, "run_times": ["r²SCAN relaxation in our DFT code (201 atoms): 65 s on 16 vCPUs (AMD EPYC).", "search of the defect's forms with the learned potential PET-MAD, 2 runs (200 atoms): 138 to 282 s each on 16 vCPUs (AMD EPYC, Intel Xeon).", "r²SCAN single point with a search for lower states in our DFT code (201 atoms): 143 s on 16 vCPUs (AMD EPYC).", "r²SCAN rough single points on the proposed forms in our DFT code, 8 runs (200 atoms): 58 to 211 s each on 16 vCPUs (AMD EPYC, AMD EPYC 9755, Intel Xeon, Intel Xeon 6975P-C).", "r²SCAN relaxation in our DFT code, 51 runs (200 to 201 atoms): 12 to 40 s each on one H100.", "relaxations with a learned potential, and not DFT, 10 runs (200 atoms): 6 to 12 s each on one shared H100.", "r²SCAN single point with a search for lower states in our DFT code, 9 runs (200 atoms): 13 to 36 s each on one H100.", "HSE06 relaxation in our DFT code (201 atoms): 404 s on 16 vCPUs (AMD EPYC).", "HSE06 single point with a search for lower states in our DFT code (201 atoms): 45 s on one H200.", "HSE06 relaxation in our DFT code, 11 runs (200 to 401 atoms): 20 to 143 s each on one H100.", "HSE06 single point with a search for lower states in our DFT code, 11 runs (200 atoms): 39 to 205 s each on one H100.", "HISS single point with a search for lower states in our DFT code, 5 runs (200 atoms): 54 to 69 s each on one H100.", "HISS single point with a search for lower states in our DFT code (201 atoms): 64 s on one H200.", "TASK single point with a search for lower states in our DFT code, 5 runs (200 atoms): 14 to 25 s each on one H100.", "TASK single point with a search for lower states in our DFT code (201 atoms): 155 s on 16 vCPUs (AMD EPYC).", "HSE06 relaxation in our DFT code (402 atoms): 1,641 s on 60 vCPUs (AMD EPYC)."]}